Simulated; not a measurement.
{"formula": "ZnGa2Te2Se2", "space_group": "C2", "property": "spin–orbit splittings at the band edges", "method": {"name": "r²SCAN with spin–orbit coupling", "program": "dft", "known_error": "In our tests on 11 semiconductors with no atom heavier than tellurium, r²SCAN's split-off energies were typically 5% under the measured ones (in Carrier and Wei, arXiv:cond-mat/0403409), while its gaps are usually too narrow, and its spin splittings have had only one test against measurement (Sakano et al., arXiv:1205.3005)."}, "notes": ["The bands, and so the gap, were made self-consistent with spin–orbit coupling, with no atom moved.", "Coordinates of k are in the reciprocal axes of the conventional cell.", "The remaining notes are on the crystal's structure and ground state.", "The gap in r²SCAN+rVV10 is typically 20 to 30% too narrow, by our tests.", "With spin–orbit coupling a gap in r²SCAN+rVV10 is usually too narrow, so it needn't be nearer the real one than the gap without."], "caution": "Some of these results are doubtful; see the notes after them.", "structure": {"cell": {"a": 8.067, "b": 11.244, "c": 5.777, "beta": 133.87}, "sites": [["Zn", "2a", 0, 0, 0], ["Ga", "2a", 0, 0.5021, 0], ["Ga", "2b", 0, 0.266, 0.5], ["Te", "4c", 0.2274, 0.6418, 0.4989], ["Se", "4c", 0.2484, 0.375, 0.0052]], "relaxed_in": "r²SCAN+rVV10", "starting_structure": "a calculated one, made by putting other elements into a structure from the Materials Project or the Crystallography Open Database and relaxing it with the learned potential PET-OMat"}, "values": {"r²SCAN_gap_without_the_coupling_eV": 1.29, "r²SCAN_gap_with_the_coupling_eV": 1.16, "valence_top_at": "Γ", "conduction_bottom_at": "near k = (1, 0, −0.49)", "valence_spin_splitting_meV": 0, "valence_spin_splitting_coefficient_α_eV_Å": 0.14, "conduction_spin_splitting_meV": 6, "conduction_spin_splitting_coefficient_α_eV_Å": 0.3}, "ground_state": {"method": "r²SCAN+rVV10", "program": "dft", "energy_above_hull_meV_per_atom": 20, "magnetic_order": "none"}, "notes_on_the_results": {"notes": ["Without the coupling, the valence edge at Γ has three levels within 360 meV. With it, the second pair of levels there lies 277 meV lower than the first, and the third 837 meV lower. The closest fit to one threefold level has a split-off energy of 647 meV. That doesn't count as a value, since levels so far apart may be unrelated, and fit by chance.", "Without the coupling, the conduction edge isn't a threefold level that lies clear of the other bands, so it gets no split-off energy.", "Spins at the valence edge: the band's two branches lie within 1 meV of each other. Near Γ they part by 2αk, with a linear coefficient α of 0.14 eV Å along [1 0 0], 0.10 along [1 0 2], and 0.05 at right angles to both. The spins point towards the point or away from it, in a radial pattern, one way where k lies roughly along [0 0 1] and the other way where it lies across that. Their component along any one axis makes up at most 63% of their squared length, with each direction of k weighted by its splitting squared. But the spin–orbit field that splits the branches keeps less to one axis than the spins do, since they follow it more fully along some axes than along others. The field's share, which is the largest α² over the sum of α² along α's three principal axes, is 59%, and counts as the overall share. Rashba's pattern makes up 4% of the spins' squared length, with the same weights.", "Spins at the conduction edge: the band's two branches lie 5.6 meV apart. The edge lies 0.009 Å⁻¹ from the zone-boundary point k = (1, 0, −0.5), where time reversal makes them meet, and 1.6 meV lower than the band there. Near that point they part by 2αk, with a linear coefficient α of 0.30 eV Å along [1 0 3], 0.13 along [2 0 1], and 0.08 at right angles to both. The spins mix Rashba's pattern with a radial one. Their component along any one axis makes up at most 79% of their squared length, with each direction of k weighted by its splitting squared. Rashba's pattern makes up 81% of the spins' squared length, with the same weights."]}, "run_times": {"this_property": ["r²SCAN single point, 2 runs (7 atoms): 10 s (48 k-points) and 34 s (200 k-points) on 4 vCPUs (AMD EPYC).", "r²SCAN single point with band energies, 2 runs (7 atoms, 48 k-points): 12 s (bands at 10 k-points) and 27 s (bands at 104 k-points) on 4 vCPUs (AMD EPYC).", "r²SCAN+SOC single point with band energies (7 atoms, 48 k-points, with a search for the band edges over many further k-points): 39 s on 16 vCPUs (AMD EPYC).", "Together these used 16 vCPU-minutes."]}}